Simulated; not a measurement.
{"formula": "Nb2Fe3Cu", "space_group": "P6_3/mmc", "property": "orbital make-up of the electronic states", "method": {"name": "r²SCAN, with Löwdin's projections of the states", "program": "our DFT code", "known_error": "In our tests on 61 crystals, our DFT code and VASP agreed within 0.05 eV on a centre and 1 point on a share nine times in ten, but another choice of orbitals often changes a share by 10 to 60% of itself, and typically moves a centre by 0.1 eV, or by 0.3 for an early metal's d and 0.7 for a metal's p."}, "notes": ["Our DFT code projects the states on free atoms' orbitals, made orthogonal by Löwdin's method, and our own script averages over energy, so counts and shares are approximate.", "A shell's centre is the mean energy of the middle 80% of its filled states, over all its element's atoms, and its marks are the means around their 10% and 90% points. Its count includes its share of the bonds, so a formally empty shell has one too.", "Energies are from the Fermi level, and states are counted down to −12 eV, or −17 for Nb 4d. A shell may have gaps between its marks, so its centre is a mean and needn't be a level. Weight in a distant band can pull a mark far out, and the centre too.", "Densities of states are of both spins, and are converged to about 5%, except beside narrow peaks and in dips. Those at the Fermi level are averaged over about 0.1 eV, so beside a steep edge they take in its tail.", "The rest of the states lies in shells that aren't named, such as most elements' outer s, or in no orbital, as between the atoms. Most metals' empty p shells aren't projected on, so their neighbours' counts and shares take in part of that weight.", "The remaining notes are on the crystal's structure and ground state.", "r²SCAN puts the magnetic metals Cr, Fe and Co too low in energy beside many of their compounds, so one that has been made can seem unstable, most of all where that element is among its competing phases.", "r²SCAN can give a metal moments that are too large, or that the real one lacks, and can choose the wrong order."], "structure": {"cell": {"a": 4.817, "c": 8.047}, "sites": [["Nb", "4f", "1/3", "2/3", 0.06], ["Fe", "6h", 0.8305, 0.661, 0.25], ["Cu", "2a", 0, 0, 0]], "relaxed_in": "r²SCAN", "starting_structure": "a calculated one from the Alexandria database"}, "values": {"filled_shells": {"Nb 4d": {"electrons_per_atom": 4.4, "centre_eV": -2.31, "lower_mark_eV": -4.9, "upper_mark_eV": -0.5}, "Fe 3d": {"electrons_per_atom": 6.7, "centre_eV": -2.66, "lower_mark_eV": -4.6, "upper_mark_eV": -0.9}, "Cu 3d": {"electrons_per_atom": 9.6, "centre_eV": -3.64, "lower_mark_eV": -4.7, "upper_mark_eV": -1.9}}, "states_at_the_fermi_level_per_eV_per_atom": 0.83, "mean_states_per_eV_per_atom_in_ranges_from_the_fermi_level": {"−1.5 to 0 eV": 1.02, "−0.3 to 0 eV": 0.66, "0 to 0.3 eV": 0.98, "0 to 1.5 eV": 0.96}, "shares_at_the_fermi_level_percent": {"Nb 4d": 42, "Fe 3d": 36, "Cu 3d": 4, "the rest": 18}, "states_at_the_fermi_level_per_eV_per_atom_of_its_element": {"Nb 4d": 1.06, "Fe 3d": 0.6, "Cu 3d": 0.19}}, "ground_state": {"method": "r²SCAN", "program": "our DFT code", "energy_above_hull_meV_per_atom": 19, "magnetic_order": "antiferromagnetic"}, "notes_on_the_results": {"notes": ["Within 1.5 eV of the Fermi level the density of states, per eV and atom and averaged over about 0.1 eV, is highest (1.51) at −1.45 eV. Within 1.5 eV of the Fermi level it is lowest (0.57) at −0.20 eV."]}, "run_times": {"this_property": ["Our DFT code, r²SCAN single point with density of states (12 atoms, 405 k-points, 2,048-point k-mesh for the density of states, spin-polarised): 91 s on 16 vCPUs (AMD EPYC)."]}}